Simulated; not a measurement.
{"formula": "Ca2Zn2Bi3", "space_group": "C2/m", "property": "orbital make-up of the electronic states", "method": {"name": "r²SCAN+rVV10, with Löwdin's projections of the states", "program": "our DFT code", "known_error": "In our tests on 61 crystals, our DFT code and VASP agreed within 0.05 eV on a centre and 1 point on a share nine times in ten, but another choice of orbitals often changes a share by 10 to 60% of itself, and typically moves a centre by 0.1 eV, or by 0.3 for an early metal's d and 0.7 for a metal's p."}, "notes": ["Our DFT code projects the states on free atoms' orbitals, made orthogonal by Löwdin's method, and our own script averages over energy, so counts and shares are approximate.", "A shell's centre is the mean energy of the middle 80% of its filled states, over all its element's atoms, and its marks are the means around their 10% and 90% points. Its count includes its share of the bonds, so a formally empty shell has one too.", "In our tests against measurement (in arXiv:1505.05245 and arXiv:2007.11150), r²SCAN put the d states of Zn and Cd 1.6 to 3.2 eV too high.", "Energies are from the Fermi level, and states are counted down to −17 eV. A shell may have gaps between its marks, so its centre is a mean and needn't be a level. Weight in a distant band can pull a mark far out, and the centre too.", "Densities of states are of both spins, and are converged to about 5%, except beside narrow peaks and in dips. Those at the Fermi level are averaged over about 0.1 eV, so beside a steep edge they take in its tail.", "The rest of the states lies in shells that aren't named, such as most elements' outer s, or in no orbital, as between the atoms. Most metals' empty p shells aren't projected on, so their neighbours' counts and shares take in part of that weight.", "The empty d shell of Ca is projected on for the shares, and not for the counts.", "The d shell of Ca is wide enough to take in part of the neighbours' states, so its weight at the Fermi level can be too high.", "These states are calculated without spin–orbit coupling, which would split Bi 6p."], "caution": "The crystal's structure or ground state is in some doubt; see the notes after the results.", "structure": {"cell": {"a": 16.799, "b": 4.592, "c": 12.425, "beta": 126.14}, "sites": [["Ca", "4i", 0.0863, 0, 0.4316], ["Ca", "4i", 0.2419, 0, 0.8405], ["Zn", "4i", 0.0949, 0, 0.1662], ["Zn", "4i", 0.4604, 0, 0.1919], ["Bi", "4i", 0.1166, 0, 0.9627], ["Bi", "4i", 0.3335, 0, 0.6743], ["Bi", "4i", 0.4034, 0, 0.3637]], "relaxed_in": "r²SCAN+rVV10", "starting_structure": "a calculated one from the Alexandria database"}, "values": {"filled_shells": {"Zn 3d": {"electrons_per_atom": 10.0, "centre_eV": -7.82, "lower_mark_eV": -8.0, "upper_mark_eV": -7.6}, "Bi 6s": {"electrons_per_atom": 1.8, "centre_eV": -11.34, "lower_mark_eV": -12.2, "upper_mark_eV": -8.0}, "Bi 6p": {"electrons_per_atom": 4.5, "centre_eV": -2.68, "lower_mark_eV": -5.2, "upper_mark_eV": -1.1}}, "states_at_the_fermi_level_per_eV_per_atom": 0.019, "mean_states_per_eV_per_atom_in_ranges_from_the_fermi_level": {"−1.5 to 0 eV": 0.31, "−0.3 to 0 eV": 0.057, "0 to 0.3 eV": 0.031, "0 to 1.5 eV": 0.31}, "shares_at_the_fermi_level_percent": {"Bi 6p": 70, "Ca 3d": 12, "Bi 6s": 2, "Zn 3d": 1, "the rest": 15}, "states_at_the_fermi_level_per_eV_per_atom_of_its_element": {"Ca 3d": 0.008, "Zn 3d": 0.001, "Bi 6s": 0.001, "Bi 6p": 0.031}}, "ground_state": {"method": "r²SCAN+rVV10", "program": "our DFT code", "energy_above_hull_meV_per_atom": 40, "magnetic_order": "none"}, "notes_on_the_results": {"notes": ["Within 1.5 eV of the Fermi level the density of states, per eV and atom and averaged over about 0.1 eV, is highest (0.66) at the lower end of that range. Within 1.5 eV of the Fermi level it is lowest (0.016) at +0.05 eV.", "The remaining notes are on the crystal's structure and ground state.", "The ground state's bands, in r²SCAN+rVV10, touch or overlap only slightly, and that functional can close a real gap.", "Spin–orbit coupling takes the ground state's density of states at the Fermi level from 0.02 to 0.06 per eV per atom."]}, "run_times": {"this_property": ["Our DFT code, r²SCAN+rVV10 single point with density of states, 2 runs (14 atoms, 8×8×8 k-mesh, 15×15×15 k-mesh for the density of states): 3.3 to 3.7 min each on 16 vCPUs (AMD EPYC).", "Of these, the runs added for the analysis of the shells (methods run: r²SCAN+rVV10) used 59 vCPU-minutes.", "Of these, the runs added for the analysis of the Fermi level (methods run: r²SCAN+rVV10) used 53 vCPU-minutes.", "A calculation may also rest on runs that weren't added for it."]}}